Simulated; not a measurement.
{"formula": "La3LuZr4O14", "space_group": "R-3m", "property": "relaxed structure and formation energy", "method": {"name": "r²SCAN", "program": "dft", "known_error": "On oxides and halides in our tests, it missed measured formation enthalpies by 0.07 eV per atom and volumes by 1% on average. Its competing phases and elements may have used any of our builds. Put on one zero, their energies agreed within 0.13 meV per atom in nine of ten, but about one magnetic run in fifty ended in another state."}, "notes": ["A learned potential took the relaxation's first steps, and DFT finished it. No distortion of lower symmetry was looked for, except any that an order of spins or orbitals brings, so the crystal may be unstable against one.", "The hull is built from a list of measured and predicted phases of these elements, in the same method. Most of those were relaxed by a learned potential and then loosely by DFT, which in a few left the potential's cell as it was.", "In our tests the cohesive energies of 22 transition metals missed by 0.4 eV per atom on average, and a compound carries its elements' errors in proportion.", "A label such as Zr1 counts that element's sites, in the structure's order.", "Our list of phases has no other structure of this formula, so none was compared.", "The gap in r²SCAN is typically 20 to 30% too narrow, by our tests."], "structure": {"cell": {"a": 7.581, "c": 18.541}, "sites": [["La", "9d", 0.5, 0, 0.5], ["Lu", "3a", 0, 0, 0], ["Zr", "3b", 0, 0, 0.5], ["Zr", "9e", 0.5, 0, 0], ["O", "6c", 0, 0, 0.1171], ["O", "18h", 0.1393, 0.8607, 0.4447], ["O", "18h", 0.1408, 0.8592, 0.6931]], "relaxed_in": "r²SCAN", "before_relaxation": {"source": "a guess, made by putting other elements into another crystal's structure, and relaxing or resizing it with learned potentials", "space_group": "R-3m", "cell": {"a": 7.567, "c": 18.524}, "sites": [["La", "9d", 0.5, 0, 0.5], ["Lu", "3a", 0, 0, 0], ["Zr", "3b", 0, 0, 0.5], ["Zr", "9e", 0.5, 0, 0], ["O", "6c", 0, 0, 0.1171], ["O", "18h", 0.1392, 0.8608, 0.4446], ["O", "18h", 0.1409, 0.8591, 0.6934]]}}, "values": {"formation_energy_eV_per_atom": -3.772, "energy_above_hull_meV_per_atom": 31, "cohesive_energy_eV_per_atom": 7.35, "band_gap_eV": 4.09, "gap_is_direct": true, "least_direct_gap_eV": 4.09, "density_g_per_cm3": 6.37, "volume_Å3_per_atom": 13.98, "magnetic_order": "none", "dimensions_of_bonding": 3, "is_polar": false, "nearest_neighbours_Å": {"Zr–O": 2.1, "Lu–O": 2.17, "La–O": 2.37}, "neighbours": {"La": "8 O (2 at 2.37, 4 at 2.60 and 2 at 2.62 Å)", "Lu": "8 O (2 at 2.17 and 6 at 2.57 Å, the nearest two 180° apart)", "Zr1 and Zr2": "6 O at 2.10 Å [ZrO₆ octahedron, angles 81 to 99°]", "O1": "1 Lu at 2.17 Å and 3 La at 2.37 Å", "O2": "2 Zr at 2.10 Å (129° apart) and 2 La at 2.60 Å", "O3": "2 Zr at 2.10 Å (129° apart), 1 Lu at 2.57 Å and 1 La at 2.62 Å"}, "shortest_distances_of_other_pairs_Å": {"La–Lu": 3.79, "La–Zr": 3.79, "Zr–Zr": 3.79, "La–La": 3.79, "Lu–Zr": 3.79}, "lowest_mixture_of_other_formulas": [{"formula": "La2Zr2O7", "space_group": "Fd-3m", "share_of_atoms": 0.75, "formation_energy_eV_per_atom": -3.801, "structure_is_from": "the Materials Project"}, {"formula": "Lu4Zr3O12", "space_group": "P-1", "share_of_atoms": 0.216, "formation_energy_eV_per_atom": -3.823, "structure_is_from": "the Materials Project"}, {"formula": "ZrO2", "space_group": "P2_1/c", "share_of_atoms": 0.034, "formation_energy_eV_per_atom": -3.742, "structure_is_from": "the Materials Project"}], "energy_above_that_mixture_meV_per_atom": 31}, "notes_on_the_results": {"notes": ["Through its 8 O, La shares edges with 4 La, 2 Lu and 6 Zr. Through its 8 O, Lu shares edges with 6 La and 6 Zr. Through its 6 O, Zr1 shares edges with 6 La, and corners with 6 Zr (Zr–O–Zr 129°). Through its 6 O, Zr2 shares edges with 4 La and 2 Lu, and corners with 6 Zr (Zr–O–Zr 129°).", "The formation energy is relative to double hcp La, hcp Lu (ferromagnetic in r²SCAN, unlike the real metal; the moments lower that metal by about 25 meV per Lu atom), ω-Zr (lower in r²SCAN than its usual form) and O₂ molecules.", "The relaxed crystal is itself among the listed phases, one built by analogy with a form of La₃NdZr₄O₁₄.", "No moments survive from a start with parallel spins.", "The band gap is direct, at Γ. The valence bands are as high at the zone-boundary point k = (0, 0.5, 1), to within 0.01 eV. Here k is in the reciprocal axes of the conventional cell."]}, "run_times": {"relaxation_and_ground_state": ["The learned potential PET-MAD, first guess at the structure, which DFT may not use (22 atoms): 11 s on 4 vCPUs (Intel Xeon).", "r²SCAN single point, 2 runs (22 atoms): 15 s (3×3×3 k-mesh, spin-polarised) and 22 s (5×5×5 k-mesh) on 4 vCPUs (Intel Xeon).", "r²SCAN relaxation (22 atoms, 3×3×3 k-mesh, 5 steps): 19 s on 4 vCPUs (Intel Xeon).", "r²SCAN single point with band energies (22 atoms, 3×3×3 k-mesh, bands at 32 k-points): 5 s on 16 vCPUs (AMD EPYC).", "r²SCAN single point with band energies (22 atoms, 3×3×3 k-mesh, bands at 8 k-points): 15 s on 4 vCPUs (Intel Xeon).", "Together these used 6.8 vCPU-minutes."]}}